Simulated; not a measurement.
{"series": "Permittivity and gap: Ruddlesden–Popper A₄Zr₃O₁₀, stress-free", "what_changes": "A", "about": "These values are gathered from the members' own records, and the series may have further members that aren't given here. A pair of members is compared in the methods that have both. The methods disagree on it if two put it in opposite orders, each by more than any stated margin, and it's otherwise too close to tell if one is within that margin. Signs are counted likewise. A percentage is null where the mean size is within the margin. Agreement between methods doesn't show that they're right.", "quantities": [{"quantity": "1000 over the mean static permittivity", "methods_and_checks": ["DFT in VASP at 0 K, in small ordered cells, from structures that the learned potential PET-MAD proposed. Each functional has its own relaxations. A ferroelectric cell's permittivity is that of one frozen domain. So a dopant or strain that makes it more polar can lower it here, and yet raise it at room temperature, by bringing the Curie point nearer. No such permittivity has a check against measurements. Of the checks against measurements that bear on such cells, r²SCAN+rVV10 passed 2 and missed none, as the members' records say."], "members": [{"member": "Ba", "note": "Its own record lists a doubt.", "r²SCAN+rVV10": 25.7, "PBEsol": 22.1, "LDA": 24.4}, {"member": "Ca", "note": "Its own record lists a doubt.", "r²SCAN+rVV10": 39.8, "PBEsol": 36.9, "LDA": 40.3}, {"member": "Sr", "note": "Its own record lists a doubt.", "r²SCAN+rVV10": 34.9, "PBEsol": 33.1, "LDA": 36.9}], "agreement": {"margin": 0.5, "all methods": {"on_each_member's_sign": {"agree": 3, "disagree": 0}, "on_each_pair's_order": {"agree": 3, "disagree": 0}}, "PBEsol against r²SCAN+rVV10": {"on_each_member's_sign": {"agree": 3, "disagree": 0}, "on_each_pair's_order": {"agree": 3, "disagree": 0}, "mean_difference": -2.77, "mean_absolute_difference_as_percent_of_the_mean_size": 8.3, "mean_absolute_difference_in_changes_between_members_as_percent_of_their_mean_size": 12.8}, "LDA against r²SCAN+rVV10": {"on_each_member's_sign": {"agree": 3, "disagree": 0}, "on_each_pair's_order": {"agree": 3, "disagree": 0}, "mean_difference": 0.4, "mean_absolute_difference_as_percent_of_the_mean_size": 3.8, "mean_absolute_difference_in_changes_between_members_as_percent_of_their_mean_size": 23.4}}}, {"quantity": "the permittivity between fields of ±1 MV/cm along the most polarisable axis", "methods_and_checks": ["DFT in VASP at 0 K, in small ordered cells, from structures that the learned potential PET-MAD proposed. Each functional has its own relaxations. For such cells it has no check against measurements."], "members": [{"member": "Ba", "note": "Its own record lists a doubt.", "r²SCAN+rVV10": 44.4, "PBEsol": 52.7, "LDA": 47.4}, {"member": "Ca", "note": "Its own record lists a doubt.", "r²SCAN+rVV10": 26.1, "PBEsol": 28.2, "LDA": 25.5}, {"member": "Sr", "note": "Its own record lists a doubt.", "r²SCAN+rVV10": 32.5, "PBEsol": 34.2, "LDA": 30.3}], "agreement": {"margin": 1.3, "all methods": {"on_each_member's_sign": {"agree": 3, "disagree": 0}, "on_each_pair's_order": {"agree": 3, "disagree": 0}}, "PBEsol against r²SCAN+rVV10": {"on_each_member's_sign": {"agree": 3, "disagree": 0}, "on_each_pair's_order": {"agree": 3, "disagree": 0}, "mean_difference": 4.03, "mean_absolute_difference_as_percent_of_the_mean_size": 11.7, "mean_absolute_difference_in_changes_between_members_as_percent_of_their_mean_size": 36.1}, "LDA against r²SCAN+rVV10": {"on_each_member's_sign": {"agree": 3, "disagree": 0}, "on_each_pair's_order": {"agree": 3, "disagree": 0}, "mean_difference": 0.0667, "mean_absolute_difference_as_percent_of_the_mean_size": 5.6, "mean_absolute_difference_in_changes_between_members_as_percent_of_their_mean_size": 28.4}}}, {"quantity": "the gap, in eV", "methods_and_checks": ["DFT in VASP at 0 K, in small ordered cells, from structures that the learned potential PET-MAD proposed. Each functional has its own relaxations, but for the hybrids and any G₀W₀, which are on the r²SCAN+rVV10 structures. Of the checks against measurements that bear on such cells, HSE06 passed 1 and missed none, as the members' records say."], "members": [{"member": "Ba", "note": "Its own record lists a doubt.", "r²SCAN+rVV10": 3.72, "PBEsol": 3.2, "LDA": 3.22, "HSE06": 4.72, "dielectric-dependent hybrid": 5.1}, {"member": "Ca", "note": "Its own record lists a doubt.", "r²SCAN+rVV10": 4.65, "PBEsol": 4.11, "LDA": 4.13, "HSE06": 5.76, "dielectric-dependent hybrid": 6.28}, {"member": "Sr", "note": "Its own record lists a doubt.", "r²SCAN+rVV10": 4.3, "PBEsol": 3.75, "LDA": 3.79, "HSE06": 5.36, "dielectric-dependent hybrid": 5.88}], "agreement": {"margin": 0.02, "all methods": {"on_each_member's_sign": {"agree": 3, "disagree": 0}, "on_each_pair's_order": {"agree": 3, "disagree": 0}}, "PBEsol against r²SCAN+rVV10": {"on_each_member's_sign": {"agree": 3, "disagree": 0}, "on_each_pair's_order": {"agree": 3, "disagree": 0}, "mean_difference": -0.537, "mean_absolute_difference_as_percent_of_the_mean_size": 12.7, "mean_absolute_difference_in_changes_between_members_as_percent_of_their_mean_size": 3.2}, "LDA against r²SCAN+rVV10": {"on_each_member's_sign": {"agree": 3, "disagree": 0}, "on_each_pair's_order": {"agree": 3, "disagree": 0}, "mean_difference": -0.51, "mean_absolute_difference_as_percent_of_the_mean_size": 12.1, "mean_absolute_difference_in_changes_between_members_as_percent_of_their_mean_size": 2.2}, "HSE06 against r²SCAN+rVV10": {"on_each_member's_sign": {"agree": 3, "disagree": 0}, "on_each_pair's_order": {"agree": 3, "disagree": 0}, "mean_difference": 1.06, "mean_absolute_difference_as_percent_of_the_mean_size": 25.0, "mean_absolute_difference_in_changes_between_members_as_percent_of_their_mean_size": 11.8}, "dielectric-dependent hybrid against r²SCAN+rVV10": {"on_each_member's_sign": {"agree": 3, "disagree": 0}, "on_each_pair's_order": {"agree": 3, "disagree": 0}, "mean_difference": 1.53, "mean_absolute_difference_as_percent_of_the_mean_size": 36.2, "mean_absolute_difference_in_changes_between_members_as_percent_of_their_mean_size": 26.9}}}]}